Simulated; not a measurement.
{"formula": "Nb12O29", "space_group": "C2/m", "property": "pair of antisites", "of": {"defect": "Nb and O on each other's sites", "charge": 0}, "method": {"name": "r²SCAN supercell, relaxed in a fixed cell", "program": "dft", "known_error": "It wasn't checked against measurement; in our tests larger cells changed it by up to 0.52 eV, and may change it by more where the two atoms aren't neighbours or leave their sites."}, "notes": ["An element's sites are numbered in the order in which the structure lists them.", "The remaining notes are on the crystal's structure and ground state.", "Without a U, r²SCAN can turn an insulating oxide or halide with moments into a metal.", "r²SCAN can give a metal moments that are too large, or that the real one lacks, and can choose the wrong order."], "caution": "The crystal's structure or ground state is in some doubt; see the notes after the results.", "structure": {"cell": {"a": 20.845, "b": 3.812, "c": 15.786, "beta": 113.1}, "sites": [["Nb", "4i", 0.0386, 0, 0.1305], ["Nb", "4i", 0.0669, 0, 0.6016], ["Nb", "4i", 0.1191, 0, 0.4032], ["Nb", "4i", 0.1447, 0, 0.871], ["Nb", "4i", 0.2228, 0, 0.1324], ["Nb", "4i", 0.3011, 0, 0.4002], ["O", "2a", 0, 0, 0], ["O", "4i", 0.031, 0, 0.4385], ["O", "4i", 0.0567, 0, 0.8672], ["O", "4i", 0.0771, 0, 0.2831], ["O", "4i", 0.0992, 0, 0.7235], ["O", "4i", 0.1377, 0, 0.1385], ["O", "4i", 0.1659, 0, 0.5729], ["O", "4i", 0.1895, 0, 0.0013], ["O", "4i", 0.2184, 0, 0.4163], ["O", "4i", 0.249, 0, 0.8586], ["O", "4i", 0.2704, 0, 0.2776], ["O", "4i", 0.3336, 0, 0.1396], ["O", "4i", 0.3664, 0, 0.5563], ["O", "4i", 0.4131, 0, 0.413], ["O", "4i", 0.4547, 0, 0.8508]], "relaxed_in": "r²SCAN", "starting_structure": "a calculated one from the Materials Project"}, "values": {"energy_to_exchange_two_nearby_atoms_eV": null}, "ground_state": {"method": "r²SCAN", "program": "dft", "energy_above_hull_meV_per_atom": 0, "magnetic_order": "ferromagnetic", "kind_of_order_is_decided_in_this_method": false}, "notes_on_the_results": {"notes": ["Its energy isn't settled. The relaxation of one of its forms didn't finish, and that may lie lower than the rest. In a supercell of 123 atoms that repeats every 11.4 Å, the calculation gave 6.51 eV for the exchange of Nb3–O4 (4.19 Å). The cell's net moment changed by −5.64 μB. A lone swap's energy in this crystal may be very different, so nothing here counts as a value. A learned potential (PET-OMat) finds the crystal itself ready to distort, which may be its own error, so DFT started from the undistorted crystal. Other minima weren't looked for, and one may be lower. Nb4–O12 (1.98 Å), Nb4–O11 (3.94 Å), Nb5–O10 (1.98 Å), Nb3–O13 (2.00 Å), Nb5–O11 (2.11 Å), Nb3–O2 (2.12 Å), Nb3–O9 (2.00 Å), Nb4–O5 (2.14 Å), Nb1–O1 (1.90 Å), Nb1–O15 (1.93 Å), Nb2–O5 (1.77 Å), Nb5–O15 (4.26 Å), Nb4–O8 (1.90 Å), Nb6–O9 (1.84 Å), Nb6–O11 (1.78 Å), Nb5–O8 (1.91 Å), Nb4–O3 (1.81 Å), Nb1–O6 (2.02 Å), Nb5–O6 (1.81 Å), Nb6–O14 (2.26 Å), Nb1–O3 (2.00 Å), Nb5–O12 (2.27 Å), Nb4–O10 (2.26 Å), Nb6–O13 (2.30 Å), Nb1–O4 (2.22 Å), Nb1–O7 (6.42 Å), Nb1–O2 (4.93 Å), Nb3–O4 (1.75 Å), Nb3–O11 (4.33 Å), Nb4–O15 (4.29 Å), Nb5–O5 (3.99 Å), Nb2–O14 (1.98 Å), Nb2–O7 (2.28 Å), Nb3–O7 (2.46 Å), Nb6–O7 (2.01 Å), Nb4–O1 (4.25 Å), Nb2–O2 (1.88 Å), Nb5–O9 (4.52 Å), Nb3–O15 (4.15 Å), Nb2–O11 (3.70 Å), Nb1–O8 (4.37 Å), Nb1–O8 (4.38 Å), Nb1–O11 (4.46 Å), Nb2–O10 (4.33 Å), Nb3–O6 (4.35 Å), Nb1–O9 (4.60 Å), Nb5–O4 (4.53 Å), Nb1–O5 (4.33 Å), Nb3–O14 (3.74 Å), Nb1–O12 (4.73 Å), Nb5–O14 (4.64 Å), Nb1–O3 (4.32 Å), Nb2–O2 (2.38 Å), Nb5–O11 (4.36 Å), Nb6–O11 (4.21 Å), Nb4–O1 (5.71 Å), Nb1–O6 (4.31 Å), Nb3–O2 (4.36 Å), Nb1–O1 (4.26 Å), Nb4–O5 (4.37 Å), Nb1–O4 (4.41 Å), Nb1–O8 (5.80 Å), Nb1–O3 (4.30 Å), Nb4–O3 (4.22 Å), Nb1–O15 (4.49 Å), Nb1–O11 (5.87 Å), Nb5–O6 (4.22 Å), Nb3–O11 (5.02 Å), Nb5–O8 (3.80 Å), Nb4–O12 (4.51 Å), Nb1–O6 (4.39 Å), Nb4–O8 (4.26 Å), Nb5–O8 (4.26 Å), Nb4–O10 (4.40 Å), Nb3–O2 (4.71 Å), Nb2–O11 (6.54 Å), Nb5–O12 (4.41 Å), Nb3–O7 (4.54 Å), Nb4–O10 (4.43 Å) and Nb5–O15 (5.93 Å) don't count, since on relaxing one of the two atoms goes back to its own site, or to another site of its element, or a like atom takes the site that it left. But the exchange of Nb1–O1 (1.90 Å) then leaves another defect, with an atom of O 1.4 Å from the nearest O site. That takes only about 2.0 eV, on the relaxation's k-points and with no further check, so the crystal may disorder more easily than its swap suggests.", "The remaining notes are on the crystal's structure and ground state.", "The magnetic order is undecided, since the lowest states are too close to rank with confidence.", "The ground state's Fermi level lies about 0.7 eV above a gap of about 2.2 eV, with 2 electrons between them for every 41 atoms."]}, "run_times": {"this_property": ["Choice of a supercell, 2 runs: 1 to 2 s each on 16 vCPUs.", "The learned potential PET-OMat, relaxations of a supercell with an antisite pair, 2 runs (123 atoms): 9.3 min (68 defect positions) and 12 min (106 defect positions) on 16 vCPUs (Intel Xeon).", "r²SCAN relaxation in a fixed cell, 213 runs (123 atoms, 12 k-points, spin-polarised): from 3.5 min (2 steps) to 78 min (56 steps) on 16 vCPUs, summing to 122 h.", "r²SCAN single point, 550 runs (spin-polarised): from 82 s (41 atoms, 300 k-points) to 19 min (123 atoms, 12 k-points) on 16 vCPUs, summing to 45 h.", "r²SCAN single point (41 atoms, 36 k-points, spin-polarised): 3.4 min on 4 vCPUs (AMD EPYC 9R14).", "r²SCAN single point, 4 runs (123 atoms, 100 k-points, spin-polarised): 20 to 23 min each on 32 vCPUs (Intel Xeon), summing to 84 min.", "r²SCAN relaxation in a fixed cell, unfinished (123 atoms, 12 k-points, spin-polarised): 5.7 h on 16 vCPUs (AMD EPYC).", "r²SCAN relaxation in a fixed cell, unconverged, 2 runs (123 atoms, 12 k-points, spin-polarised): 65 min (61 steps) and 75 min (60 steps) on 16 vCPUs (AMD EPYC).", "Together these used 2849 vCPU-hours.", "Its runs, timed or not, include those on the perfect crystal."]}}